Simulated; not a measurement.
{"material": "amorphous P₀.₈Sc₀.₂O₂.₃ on GaN", "family": "amorphous insulators on GaN and silicon carbide", "design": {"channel": "GaN", "host": "P", "guest": "Sc", "share": 0.2, "nitrogen": 0}, "what": "one periodic stack of amorphous P₀.₈Sc₀.₂O₂.₃ and GaN(0001), with two interfaces", "formula": "Ga120Sc7H18N120O87P27", "method": "Quenched from the melt with the learned potential PET-MAD, and partly relaxed in r²SCAN with the channel's inner planes held. The barriers use this stack's line-up, HSE06 edges for the channel, and dielectric-dependent PBE0 edges for the vibrating glass. The channel is two mirrored halves, whose backs are capped with hydrogen and face each other across a gap.", "check_against_measurements": {"summary": "Barriers for holes were compared with 18 photoemission values from three groups, mostly of simple oxides on GaN. A change of insulator within one group's values was 0.63 eV off, against 1.03 eV for predicting no change, but among the metal oxides alone it was hardly better than predicting no change. Barriers for electrons failed the same check (1.6 eV off, no better than no change), and oxynitrides, the interface's own dipole and the other properties are unchecked.", "properties": {"barrier for holes": {"bar": "missed, with an error in a change of 0.63 eV, where 0.5 was allowed and predicting no change gives 1.03", "least_change_taken_as_resolved": "0.65 eV"}}, "failed": {"barrier for electrons": "an error in a change of 1.63 eV, against a bar of 0.50 and 1.60 for predicting no change"}}, "known_limit": "Against 12 measured cases on GaN and SiC, ten of this method's conduction edges were within about 0.8 eV, as often high as low. MgO's was about 3 eV too low, and that of an oxide of Al and Ti 1.5 eV too high. So a change in the barrier for electrons between insulators was no better than predicting none.", "caveats": ["By our own rule, a cell is partly crystallised if its cations' strongest Bragg peak is over half a perfect crystal's. Glassy ones have 0.15 to 0.4 of it, and some lie between.", "The hybrid's gaps of these glasses can miss those of real films by about 2 eV either way. Silica's is 9.9 eV against a measured 8.9 (Afanas'ev and Stesmans, 2000), and MgO's barriers on GaN are 2.3 eV for holes and 0.1 for electrons, against a measured 1.2 and 2.8 (Supardan and colleagues, 2019)."], "quench_ps": 14.1, "partly_crystallised": false, "strongest_bragg_peak_of_the_cations": 0.301, "barriers_ev": {"electrons": 4.272, "holes": 1.429}, "r2scan_gap_at_one_k_point_ev": 0.896, "largest_force_left_ev_angstrom": 0.096, "structure_from_learned_potential": {"lattice_angstrom": [[9.567, 5.524, 0.0], [-9.567, 5.524, 0.0], [0.0, 0.0, 48.279]], "sites_fractional": [["Ga", 0.0039, 0.5025, 0.5787], ["Ga", 0.1674, 0.8359, 0.5797], ["Ga", 0.0018, 0.9984, 0.5791], ["Ga", 0.1619, 0.3304, 0.5788], ["Ga", 0.337, 0.6692, 0.5816], ["Ga", 0.333, 0.1672, 0.5794], ["Ga", 0.4954, 0.4949, 0.5808], ["Ga", 0.6655, 0.8299, 0.5804], ["Ga", 0.5002, 0.0009, 0.5803], ["Ga", 0.6647, 0.3311, 0.5827], ["Ga", 0.8349, 0.6651, 0.5811], ["Ga", 0.8348, 0.1662, 0.5812], ["N", 0.1729, 0.6721, 0.5676], ["N", 0.3354, 0.0012, 0.5669], ["N", 0.1661, 0.1669, 0.5662], ["N", 0.3303, 0.4998, 0.5681], ["N", 0.5018, 0.834, 0.5675], ["N", 0.4994, 0.3326, 0.5675], ["N", 0.6652, 0.6617, 0.5686], ["N", 0.8326, 0.9973, 0.5685], ["N", 0.6688, 0.1662, 0.5685], ["N", 0.8334, 0.4979, 0.5684], ["N", 0.9982, 0.8298, 0.5666], ["N", 0.9965, 0.3325, 0.5666], ["Ga", 0.1684, 0.6681, 0.5271], ["Ga", 0.3338, 0.0002, 0.5269], ["Ga", 0.1669, 0.1667, 0.5265], ["Ga", 0.3331, 0.5004, 0.5274], ["Ga", 0.5, 0.8335, 0.5272], ["Ga", 0.5002, 0.3332, 0.5273], ["Ga", 0.6667, 0.6657, 0.5276], ["Ga", 0.8332, 0.9998, 0.5274], ["Ga", 0.6671, 0.167, 0.5278], ["Ga", 0.8327, 0.4994, 0.5276], ["Ga", 0.9997, 0.8325, 0.5268], ["Ga", 0.9991, 0.3328, 0.5266], ["N", 0.0, 0.5, 0.5141], ["N", 0.1667, 0.8333, 0.5141], ["N", 0.0, 0.0, 0.5141], ["N", 0.1667, 0.3333, 0.5141], ["N", 0.3333, 0.6667, 0.5141], ["N", 0.3333, 0.1667, 0.5141], ["N", 0.5, 0.5, 0.5141], ["N", 0.6667, 0.8333, 0.5141], ["N", 0.5, 0.0, 0.5141], ["N", 0.6667, 0.3333, 0.5141], ["N", 0.8333, 0.6667, 0.5141], ["N", 0.8333, 0.1667, 0.5141], ["Ga", 0.0, 0.5, 0.4736], ["Ga", 0.1667, 0.8333, 0.4736], ["Ga", 0.0, 0.0, 0.4736], ["Ga", 0.1667, 0.3333, 0.4736], ["Ga", 0.3333, 0.6667, 0.4736], ["Ga", 0.3333, 0.1667, 0.4736], ["Ga", 0.5, 0.5, 0.4736], ["Ga", 0.6667, 0.8333, 0.4736], ["Ga", 0.5, 0.0, 0.4736], ["Ga", 0.6667, 0.3333, 0.4736], ["Ga", 0.8333, 0.6667, 0.4736], ["Ga", 0.8333, 0.1667, 0.4736], ["N", 0.1667, 0.6667, 0.4603], ["N", 0.3333, 1.0, 0.4603], ["N", 0.1667, 0.1667, 0.4603], ["N", 0.3333, 0.5, 0.4603], ["N", 0.5, 0.8333, 0.4603], ["N", 0.5, 0.3333, 0.4603], ["N", 0.6667, 0.6667, 0.4603], ["N", 0.8333, 1.0, 0.4603], ["N", 0.6667, 0.1667, 0.4603], ["N", 0.8333, 0.5, 0.4603], ["N", 0.0, 0.8333, 0.4603], ["N", 1.0, 0.3333, 0.4603], ["Ga", 0.1667, 0.6667, 0.4198], ["Ga", 0.3333, 1.0, 0.4198], ["Ga", 0.1667, 0.1667, 0.4198], ["Ga", 0.3333, 0.5, 0.4198], ["Ga", 0.5, 0.8333, 0.4198], ["Ga", 0.5, 0.3333, 0.4198], ["Ga", 0.6667, 0.6667, 0.4198], ["Ga", 0.8333, 1.0, 0.4198], ["Ga", 0.6667, 0.1667, 0.4198], ["Ga", 0.8333, 0.5, 0.4198], ["Ga", 0.0, 0.8333, 0.4198], ["Ga", 1.0, 0.3333, 0.4198], ["N", 0.0, 0.5, 0.4065], ["N", 0.1667, 0.8333, 0.4065], ["N", 0.0, 0.0, 0.4065], ["N", 0.1667, 0.3333, 0.4065], ["N", 0.3333, 0.6667, 0.4065], ["N", 0.3333, 0.1667, 0.4065], ["N", 0.5, 0.5, 0.4065], ["N", 0.6667, 0.8333, 0.4065], ["N", 0.5, 0.0, 0.4065], ["N", 0.6667, 0.3333, 0.4065], ["N", 0.8333, 0.6667, 0.4065], ["N", 0.8333, 0.1667, 0.4065], ["Ga", 0.0, 0.5, 0.366], ["Ga", 0.1667, 0.8333, 0.366], ["Ga", 0.0, 0.0, 0.366], ["Ga", 0.1667, 0.3333, 0.366], ["Ga", 0.3333, 0.6667, 0.366], ["Ga", 0.3333, 0.1667, 0.366], ["Ga", 0.5, 0.5, 0.366], ["Ga", 0.6667, 0.8333, 0.366], ["Ga", 0.5, 0.0, 0.366], ["Ga", 0.6667, 0.3333, 0.366], ["Ga", 0.8333, 0.6667, 0.366], ["Ga", 0.8333, 0.1667, 0.366], ["N", 0.1667, 0.6667, 0.3527], ["N", 0.3333, 1.0, 0.3527], ["N", 0.1667, 0.1667, 0.3527], ["N", 0.3333, 0.5, 0.3527], ["N", 0.5, 0.8333, 0.3527], ["N", 0.5, 0.3333, 0.3527], ["N", 0.6667, 0.6667, 0.3527], ["N", 0.8333, 1.0, 0.3527], ["N", 0.6667, 0.1667, 0.3527], ["N", 0.8333, 0.5, 0.3527], ["N", 0.0, 0.8333, 0.3527], ["N", 1.0, 0.3333, 0.3527], ["H", 0.3333, 1.0, 0.3316], ["H", 0.1667, 0.1667, 0.3316], ["H", 0.3333, 0.5, 0.3316], ["H", 0.5, 0.8333, 0.3316], ["H", 0.6667, 0.6667, 0.3316], ["H", 0.6667, 0.1667, 0.3316], ["H", 0.8333, 0.5, 0.3316], ["H", 0.0, 0.8333, 0.3316], ["H", 1.0, 0.3333, 0.3316], ["Ga", 0.0063, 0.5027, 0.0024], ["Ga", 0.1727, 0.8369, 0.0014], ["Ga", 0.9988, 0.9994, 0.0002], ["Ga", 0.1677, 0.3318, 0.0006], ["Ga", 0.3359, 0.6637, 0.9991], ["Ga", 0.3337, 0.1654, 0.0015], ["Ga", 0.4991, 0.4983, 0.0003], ["Ga", 0.6742, 0.8384, 0.9988], ["Ga", 0.4997, 0.0003, 0.9995], ["Ga", 0.6643, 0.3312, 0.999], ["Ga", 0.8376, 0.6651, 0.0011], ["Ga", 0.8352, 0.1618, 0.9995], ["N", 0.1743, 0.6701, 0.0139], ["N", 0.3372, 0.0017, 0.0153], ["N", 0.167, 0.1661, 0.0134], ["N", 0.334, 0.4992, 0.0143], ["N", 0.502, 0.8326, 0.0115], ["N", 0.501, 0.3337, 0.0133], ["N", 0.6687, 0.6659, 0.0118], ["N", 0.8348, 0.9994, 0.0153], ["N", 0.6685, 0.1669, 0.0119], ["N", 0.8329, 0.4949, 0.0135], ["N", 0.0028, 0.8331, 0.0133], ["N", 0.001, 0.3327, 0.0128], ["Ga", 0.1688, 0.6678, 0.0541], ["Ga", 0.3342, 0.0003, 0.0545], ["Ga", 0.1664, 0.1664, 0.0537], ["Ga", 0.3334, 0.5002, 0.054], ["Ga", 0.5004, 0.8333, 0.0528], ["Ga", 0.5003, 0.3335, 0.0537], ["Ga", 0.6668, 0.6671, 0.0531], ["Ga", 0.8334, 0.9998, 0.0543], ["Ga", 0.6671, 0.1667, 0.053], ["Ga", 0.8326, 0.4986, 0.0539], ["Ga", 0.0007, 0.834, 0.0538], ["Ga", 0.9999, 0.3324, 0.0536], ["N", 0.0, 0.5, 0.0671], ["N", 0.1667, 0.8333, 0.0671], ["N", 0.0, 0.0, 0.0671], ["N", 0.1667, 0.3333, 0.0671], ["N", 0.3333, 0.6667, 0.0671], ["N", 0.3333, 0.1667, 0.0671], ["N", 0.5, 0.5, 0.0671], ["N", 0.6667, 0.8333, 0.0671], ["N", 0.5, 0.0, 0.0671], ["N", 0.6667, 0.3333, 0.0671], ["N", 0.8333, 0.6667, 0.0671], ["N", 0.8333, 0.1667, 0.0671], ["Ga", 0.0, 0.5, 0.1076], ["Ga", 0.1667, 0.8333, 0.1076], ["Ga", 0.0, 0.0, 0.1076], ["Ga", 0.1667, 0.3333, 0.1076], ["Ga", 0.3333, 0.6667, 0.1076], ["Ga", 0.3333, 0.1667, 0.1076], ["Ga", 0.5, 0.5, 0.1076], ["Ga", 0.6667, 0.8333, 0.1076], ["Ga", 0.5, 0.0, 0.1076], ["Ga", 0.6667, 0.3333, 0.1076], ["Ga", 0.8333, 0.6667, 0.1076], ["Ga", 0.8333, 0.1667, 0.1076], ["N", 0.1667, 0.6667, 0.1208], ["N", 0.3333, 1.0, 0.1208], ["N", 0.1667, 0.1667, 0.1208], ["N", 0.3333, 0.5, 0.1208], ["N", 0.5, 0.8333, 0.1208], ["N", 0.5, 0.3333, 0.1208], ["N", 0.6667, 0.6667, 0.1208], ["N", 0.8333, 1.0, 0.1208], ["N", 0.6667, 0.1667, 0.1208], ["N", 0.8333, 0.5, 0.1208], ["N", 0.0, 0.8333, 0.1208], ["N", 1.0, 0.3333, 0.1208], ["Ga", 0.1667, 0.6667, 0.1614], ["Ga", 0.3333, 1.0, 0.1614], ["Ga", 0.1667, 0.1667, 0.1614], ["Ga", 0.3333, 0.5, 0.1614], ["Ga", 0.5, 0.8333, 0.1614], ["Ga", 0.5, 0.3333, 0.1614], ["Ga", 0.6667, 0.6667, 0.1614], ["Ga", 0.8333, 1.0, 0.1614], ["Ga", 0.6667, 0.1667, 0.1614], ["Ga", 0.8333, 0.5, 0.1614], ["Ga", 0.0, 0.8333, 0.1614], ["Ga", 1.0, 0.3333, 0.1614], ["N", 0.0, 0.5, 0.1746], ["N", 0.1667, 0.8333, 0.1746], ["N", 0.0, 0.0, 0.1746], ["N", 0.1667, 0.3333, 0.1746], ["N", 0.3333, 0.6667, 0.1746], ["N", 0.3333, 0.1667, 0.1746], ["N", 0.5, 0.5, 0.1746], ["N", 0.6667, 0.8333, 0.1746], ["N", 0.5, 0.0, 0.1746], ["N", 0.6667, 0.3333, 0.1746], ["N", 0.8333, 0.6667, 0.1746], ["N", 0.8333, 0.1667, 0.1746], ["Ga", 0.0, 0.5, 0.2152], ["Ga", 0.1667, 0.8333, 0.2152], ["Ga", 0.0, 0.0, 0.2152], ["Ga", 0.1667, 0.3333, 0.2152], ["Ga", 0.3333, 0.6667, 0.2152], ["Ga", 0.3333, 0.1667, 0.2152], ["Ga", 0.5, 0.5, 0.2152], ["Ga", 0.6667, 0.8333, 0.2152], ["Ga", 0.5, 0.0, 0.2152], ["Ga", 0.6667, 0.3333, 0.2152], ["Ga", 0.8333, 0.6667, 0.2152], ["Ga", 0.8333, 0.1667, 0.2152], ["N", 0.1667, 0.6667, 0.2284], ["N", 0.3333, 1.0, 0.2284], ["N", 0.1667, 0.1667, 0.2284], ["N", 0.3333, 0.5, 0.2284], ["N", 0.5, 0.8333, 0.2284], ["N", 0.5, 0.3333, 0.2284], ["N", 0.6667, 0.6667, 0.2284], ["N", 0.8333, 1.0, 0.2284], ["N", 0.6667, 0.1667, 0.2284], ["N", 0.8333, 0.5, 0.2284], ["N", 0.0, 0.8333, 0.2284], ["N", 1.0, 0.3333, 0.2284], ["H", 0.3333, 1.0, 0.2496], ["H", 0.1667, 0.1667, 0.2496], ["H", 0.3333, 0.5, 0.2496], ["H", 0.5, 0.8333, 0.2496], ["H", 0.6667, 0.6667, 0.2496], ["H", 0.6667, 0.1667, 0.2496], ["H", 0.8333, 0.5, 0.2496], ["H", 0.0, 0.8333, 0.2496], ["H", 1.0, 0.3333, 0.2496], ["P", 0.4226, 0.4614, 0.649], ["Sc", 0.1417, 0.5678, 0.8549], ["O", 0.716, 0.3322, 0.852], ["O", 0.5148, 0.9013, 0.7233], ["O", 0.6468, 0.7976, 0.6188], ["O", 0.0742, 0.8538, 0.8869], ["O", 0.338, 0.6221, 0.9606], ["O", 0.4916, 0.9834, 0.618], ["O", 0.1938, 0.3575, 0.9622], ["O", 0.3563, 0.0067, 0.8079], ["O", 0.4679, 0.0106, 0.9619], ["P", 0.8449, 0.0039, 0.9496], ["O", 0.1269, 0.9196, 0.7135], ["Sc", 0.7177, 0.4809, 0.8797], ["O", 0.5079, 0.6267, 0.6569], ["O", 0.7098, 0.8718, 0.962], ["Sc", 0.2327, 0.0498, 0.8907], ["O", 0.8589, 0.1636, 0.6199], ["O", 0.5076, 0.1837, 0.7306], ["O", 0.386, 0.4494, 0.871], ["O", 0.9841, 0.0094, 0.7377], ["O", 0.9324, 0.591, 0.878], ["P", 0.6601, 0.2607, 0.7245], ["O", 0.2746, 0.4114, 0.6585], ["O", 0.3307, 0.4741, 0.9194], ["Sc", 0.2137, 0.2113, 0.6728], ["O", 0.5383, 0.6542, 0.843], ["P", 0.6757, 0.3818, 0.9316], ["O", 0.5383, 0.8653, 0.6566], ["O", 0.6262, 0.3282, 0.9609], ["O", 0.2231, 0.2335, 0.8959], ["O", 0.8908, 0.9666, 0.7931], ["P", 0.3444, 0.7864, 0.7365], ["O", 0.0296, 0.9921, 0.6166], ["O", 0.4501, 0.4609, 0.6181], ["P", 0.7623, 0.8672, 0.8065], ["O", 0.6903, 0.5431, 0.8389], ["O", 0.1798, 0.6921, 0.8887], ["P", 0.8309, 0.8992, 0.7299], ["O", 0.8465, 0.4416, 0.9341], ["O", 0.1698, 0.8701, 0.6177], ["O", 0.9745, 0.0006, 0.9632], ["O", 0.0176, 0.1559, 0.6588], ["O", 0.2549, 0.7862, 0.8372], ["O", 0.2609, 0.7494, 0.7097], ["O", 0.3552, 0.6777, 0.7515], ["P", 0.6892, 0.3938, 0.7785], ["O", 0.1944, 0.1738, 0.7117], ["O", 0.8635, 0.6796, 0.6188], ["O", 0.1197, 0.2972, 0.6159], ["O", 0.7408, 0.1711, 0.8199], ["O", 0.1343, 0.6216, 0.6638], ["O", 0.5888, 0.0416, 0.7683], ["P", 0.9439, 0.5846, 0.9483], ["O", 0.9672, 0.739, 0.6667], ["Sc", 0.1685, 0.8144, 0.6831], ["Sc", 0.6357, 0.3334, 0.6579], ["O", 0.9956, 0.3605, 0.6533], ["O", 0.8534, 0.0073, 0.9194], ["O", 0.8068, 0.7675, 0.7483], ["Sc", 0.3985, 0.0747, 0.769], ["O", 0.6322, 0.286, 0.9069], ["O", 0.7178, 0.1515, 0.7245], ["O", 0.2225, 0.0767, 0.7563], ["P", 0.491, 0.9827, 0.6498], ["O", 0.0239, 0.6946, 0.9257], ["O", 0.8831, 0.4976, 0.6476], ["O", 0.0437, 0.5583, 0.9651], ["O", 0.7879, 0.8063, 0.834], ["O", 0.7349, 0.5548, 0.7767], ["O", 0.7081, 0.553, 0.6596], ["O", 0.7452, 0.9607, 0.7459], ["O", 0.641, 0.3219, 0.619], ["O", 0.2056, 0.8699, 0.9638], ["O", 0.4034, 0.4114, 0.8192], ["O", 0.795, 0.3989, 0.8005], ["P", 0.6842, 0.6672, 0.8502], ["O", 0.4547, 0.3568, 0.6641], ["P", 0.3487, 0.9421, 0.8357], ["O", 0.2936, 0.136, 0.6169], ["O", 0.324, 0.0113, 0.9213], ["P", 0.0328, 0.5125, 0.6452], ["P", 0.8542, 0.6319, 0.6489], ["O", 0.5933, 0.1217, 0.6619], ["P", 0.9971, 0.2365, 0.6361], ["O", 0.7447, 0.3653, 0.7503], ["P", 0.6328, 0.0083, 0.7417], ["P", 0.141, 0.0422, 0.7299], ["P", 0.8068, 0.3301, 0.8297], ["P", 0.1644, 0.9999, 0.6277], ["O", 0.5505, 0.5669, 0.7463], ["O", 0.3482, 0.9216, 0.6619], ["O", 0.3827, 0.6853, 0.62], ["P", 0.3319, 0.0065, 0.9526], ["O", 0.6558, 0.9184, 0.8139], ["O", 0.7464, 0.0313, 0.8618], ["O", 0.9615, 0.4079, 0.8346], ["O", 0.6711, 0.5095, 0.9215], ["O", 0.0716, 0.5323, 0.6147], ["O", 0.2876, 0.5503, 0.8359], ["O", 0.8644, 0.6414, 0.9639], ["P", 0.3298, 0.4841, 0.952], ["P", 0.6668, 0.0269, 0.8377], ["O", 0.7944, 0.8674, 0.7009], ["O", 0.1726, 0.0163, 0.6591], ["P", 0.0553, 0.7115, 0.8933], ["O", 0.8445, 0.1363, 0.9626], ["O", 0.6583, 0.7275, 0.7893], ["P", 0.2583, 0.3831, 0.8921], ["O", 0.3242, 0.0259, 0.8582], ["O", 0.3162, 0.8885, 0.7525], ["O", 0.7129, 0.3463, 0.699], ["O", 0.5107, 0.9808, 0.8422], ["O", 0.4591, 0.4802, 0.9623], ["P", 0.395, 0.5054, 0.8391], ["O", 0.1494, 0.4156, 0.8823], ["P", 0.6721, 0.6463, 0.7634], ["O", 0.7149, 0.676, 0.8803], ["O", 0.3251, 0.1343, 0.9639], ["O", 0.5418, 0.2914, 0.7835], ["P", 0.5172, 0.7447, 0.6369]]}, "structure_after_r2scan": {"lattice_angstrom": [[9.567, 5.524, 0.0], [-9.567, 5.524, 0.0], [0.0, 0.0, 48.279]], "sites_fractional": [["Ga", 0.004, 0.5038, 0.5789], ["Ga", 0.1677, 0.8371, 0.5805], ["Ga", 0.0021, 0.9993, 0.5795], ["Ga", 0.1625, 0.3317, 0.5793], ["Ga", 0.3375, 0.6703, 0.5818], ["Ga", 0.3333, 0.1681, 0.5796], ["Ga", 0.4956, 0.4957, 0.5813], ["Ga", 0.6657, 0.831, 0.5808], ["Ga", 0.5005, 0.0018, 0.5806], ["Ga", 0.6653, 0.333, 0.5829], ["Ga", 0.835, 0.6658, 0.5815], ["Ga", 0.8353, 0.168, 0.5815], ["N", 0.1735, 0.6735, 0.5679], ["N", 0.3354, 0.0019, 0.5671], ["N", 0.1664, 0.1682, 0.5664], ["N", 0.3309, 0.501, 0.5683], ["N", 0.5022, 0.8351, 0.5676], ["N", 0.4993, 0.3337, 0.5677], ["N", 0.6654, 0.6628, 0.5689], ["N", 0.8331, 0.9988, 0.5688], ["N", 0.6691, 0.1675, 0.5687], ["N", 0.8341, 0.4997, 0.5683], ["N", 0.9987, 0.831, 0.5669], ["N", 0.9974, 0.3341, 0.5668], ["Ga", 0.1686, 0.6685, 0.5273], ["Ga", 0.3337, 0.0002, 0.5271], ["Ga", 0.1669, 0.167, 0.5267], ["Ga", 0.3331, 0.5004, 0.5276], ["Ga", 0.5001, 0.8337, 0.5274], ["Ga", 0.5001, 0.3334, 0.5275], ["Ga", 0.6667, 0.6658, 0.5278], ["Ga", 0.8332, 0.0, 0.5276], ["Ga", 0.6672, 0.1672, 0.5279], ["Ga", 0.8328, 0.4997, 0.5277], ["Ga", 0.9997, 0.8326, 0.527], ["Ga", 0.9993, 0.333, 0.5268], ["N", 0.0, 0.5, 0.5141], ["N", 0.1667, 0.8333, 0.5141], ["N", 0.0, 0.0, 0.5141], ["N", 0.1667, 0.3333, 0.5141], ["N", 0.3333, 0.6667, 0.5141], ["N", 0.3333, 0.1667, 0.5141], ["N", 0.5, 0.5, 0.5141], ["N", 0.6667, 0.8333, 0.5141], ["N", 0.5, 0.0, 0.5141], ["N", 0.6667, 0.3333, 0.5141], ["N", 0.8333, 0.6667, 0.5141], ["N", 0.8333, 0.1667, 0.5141], ["Ga", 0.0, 0.5, 0.4736], ["Ga", 0.1667, 0.8333, 0.4736], ["Ga", 0.0, 0.0, 0.4736], ["Ga", 0.1667, 0.3333, 0.4736], ["Ga", 0.3333, 0.6667, 0.4736], ["Ga", 0.3333, 0.1667, 0.4736], ["Ga", 0.5, 0.5, 0.4736], ["Ga", 0.6667, 0.8333, 0.4736], ["Ga", 0.5, 0.0, 0.4736], ["Ga", 0.6667, 0.3333, 0.4736], ["Ga", 0.8333, 0.6667, 0.4736], ["Ga", 0.8333, 0.1667, 0.4736], ["N", 0.1667, 0.6667, 0.4603], ["N", 0.3333, 1.0, 0.4603], ["N", 0.1667, 0.1667, 0.4603], ["N", 0.3333, 0.5, 0.4603], ["N", 0.5, 0.8333, 0.4603], ["N", 0.5, 0.3333, 0.4603], ["N", 0.6667, 0.6667, 0.4603], ["N", 0.8333, 1.0, 0.4603], ["N", 0.6667, 0.1667, 0.4603], ["N", 0.8333, 0.5, 0.4603], ["N", 0.0, 0.8333, 0.4603], ["N", 1.0, 0.3333, 0.4603], ["Ga", 0.1667, 0.6667, 0.4198], ["Ga", 0.3333, 1.0, 0.4198], ["Ga", 0.1667, 0.1667, 0.4198], ["Ga", 0.3333, 0.5, 0.4198], ["Ga", 0.5, 0.8333, 0.4198], ["Ga", 0.5, 0.3333, 0.4198], ["Ga", 0.6667, 0.6667, 0.4198], ["Ga", 0.8333, 1.0, 0.4198], ["Ga", 0.6667, 0.1667, 0.4198], ["Ga", 0.8333, 0.5, 0.4198], ["Ga", 0.0, 0.8333, 0.4198], ["Ga", 1.0, 0.3333, 0.4198], ["N", 0.0, 0.5, 0.4065], ["N", 0.1667, 0.8333, 0.4065], ["N", 0.0, 0.0, 0.4065], ["N", 0.1667, 0.3333, 0.4065], ["N", 0.3333, 0.6667, 0.4065], ["N", 0.3333, 0.1667, 0.4065], ["N", 0.5, 0.5, 0.4065], ["N", 0.6667, 0.8333, 0.4065], ["N", 0.5, 0.0, 0.4065], ["N", 0.6667, 0.3333, 0.4065], ["N", 0.8333, 0.6667, 0.4065], ["N", 0.8333, 0.1667, 0.4065], ["Ga", 0.0, 0.5, 0.366], ["Ga", 0.1667, 0.8333, 0.366], ["Ga", 0.0, 0.0, 0.366], ["Ga", 0.1667, 0.3333, 0.366], ["Ga", 0.3333, 0.6667, 0.366], ["Ga", 0.3333, 0.1667, 0.366], ["Ga", 0.5, 0.5, 0.366], ["Ga", 0.6667, 0.8333, 0.366], ["Ga", 0.5, 0.0, 0.366], ["Ga", 0.6667, 0.3333, 0.366], ["Ga", 0.8333, 0.6667, 0.366], ["Ga", 0.8333, 0.1667, 0.366], ["N", 0.1667, 0.6667, 0.3527], ["N", 0.3333, 1.0, 0.3527], ["N", 0.1667, 0.1667, 0.3527], ["N", 0.3333, 0.5, 0.3527], ["N", 0.5, 0.8333, 0.3527], ["N", 0.5, 0.3333, 0.3527], ["N", 0.6667, 0.6667, 0.3527], ["N", 0.8333, 1.0, 0.3527], ["N", 0.6667, 0.1667, 0.3527], ["N", 0.8333, 0.5, 0.3527], ["N", 0.0, 0.8333, 0.3527], ["N", 1.0, 0.3333, 0.3527], ["H", 0.3333, 1.0, 0.3316], ["H", 0.1667, 0.1667, 0.3316], ["H", 0.3333, 0.5, 0.3316], ["H", 0.5, 0.8333, 0.3316], ["H", 0.6667, 0.6667, 0.3316], ["H", 0.6667, 0.1667, 0.3316], ["H", 0.8333, 0.5, 0.3316], ["H", 0.0, 0.8333, 0.3316], ["H", 1.0, 0.3333, 0.3316], ["Ga", 0.0039, 0.5038, 0.0018], ["Ga", 0.1702, 0.8359, 0.0015], ["Ga", 0.9973, 0.9988, 0.0003], ["Ga", 0.1662, 0.3316, 0.0006], ["Ga", 0.3344, 0.6631, 0.9991], ["Ga", 0.3322, 0.165, 0.0013], ["Ga", 0.4974, 0.4983, 0.0005], ["Ga", 0.6726, 0.8383, 0.9987], ["Ga", 0.4969, 0.9995, 0.999], ["Ga", 0.6631, 0.3306, 0.999], ["Ga", 0.8343, 0.6649, 0.0012], ["Ga", 0.8335, 0.1614, 0.9993], ["N", 0.1728, 0.6695, 0.0138], ["N", 0.3354, 0.0013, 0.0153], ["N", 0.1657, 0.1659, 0.0134], ["N", 0.3324, 0.4989, 0.0145], ["N", 0.5006, 0.8327, 0.0114], ["N", 0.4999, 0.3334, 0.0132], ["N", 0.6666, 0.6661, 0.0121], ["N", 0.8336, 0.9996, 0.0153], ["N", 0.6664, 0.1655, 0.0118], ["N", 0.8312, 0.495, 0.0135], ["N", 0.0004, 0.8321, 0.0134], ["N", 0.9995, 0.3336, 0.0124], ["Ga", 0.1686, 0.6677, 0.054], ["Ga", 0.3341, 0.0003, 0.0545], ["Ga", 0.1663, 0.1664, 0.0537], ["Ga", 0.3331, 0.5001, 0.0541], ["Ga", 0.5002, 0.8335, 0.0527], ["Ga", 0.5002, 0.3334, 0.0536], ["Ga", 0.6665, 0.6672, 0.0532], ["Ga", 0.8332, 0.9999, 0.0543], ["Ga", 0.6666, 0.1662, 0.0528], ["Ga", 0.8324, 0.4987, 0.0538], ["Ga", 0.0003, 0.8338, 0.0538], ["Ga", 0.9996, 0.3327, 0.0534], ["N", 0.0, 0.5, 0.0671], ["N", 0.1667, 0.8333, 0.0671], ["N", 0.0, 0.0, 0.0671], ["N", 0.1667, 0.3333, 0.0671], ["N", 0.3333, 0.6667, 0.0671], ["N", 0.3333, 0.1667, 0.0671], ["N", 0.5, 0.5, 0.0671], ["N", 0.6667, 0.8333, 0.0671], ["N", 0.5, 0.0, 0.0671], ["N", 0.6667, 0.3333, 0.0671], ["N", 0.8333, 0.6667, 0.0671], ["N", 0.8333, 0.1667, 0.0671], ["Ga", 0.0, 0.5, 0.1076], ["Ga", 0.1667, 0.8333, 0.1076], ["Ga", 0.0, 0.0, 0.1076], ["Ga", 0.1667, 0.3333, 0.1076], ["Ga", 0.3333, 0.6667, 0.1076], ["Ga", 0.3333, 0.1667, 0.1076], ["Ga", 0.5, 0.5, 0.1076], ["Ga", 0.6667, 0.8333, 0.1076], ["Ga", 0.5, 0.0, 0.1076], ["Ga", 0.6667, 0.3333, 0.1076], ["Ga", 0.8333, 0.6667, 0.1076], ["Ga", 0.8333, 0.1667, 0.1076], ["N", 0.1667, 0.6667, 0.1208], ["N", 0.3333, 1.0, 0.1208], ["N", 0.1667, 0.1667, 0.1208], ["N", 0.3333, 0.5, 0.1208], ["N", 0.5, 0.8333, 0.1208], ["N", 0.5, 0.3333, 0.1208], ["N", 0.6667, 0.6667, 0.1208], ["N", 0.8333, 1.0, 0.1208], ["N", 0.6667, 0.1667, 0.1208], ["N", 0.8333, 0.5, 0.1208], ["N", 0.0, 0.8333, 0.1208], ["N", 1.0, 0.3333, 0.1208], ["Ga", 0.1667, 0.6667, 0.1614], ["Ga", 0.3333, 1.0, 0.1614], ["Ga", 0.1667, 0.1667, 0.1614], ["Ga", 0.3333, 0.5, 0.1614], ["Ga", 0.5, 0.8333, 0.1614], ["Ga", 0.5, 0.3333, 0.1614], ["Ga", 0.6667, 0.6667, 0.1614], ["Ga", 0.8333, 1.0, 0.1614], ["Ga", 0.6667, 0.1667, 0.1614], ["Ga", 0.8333, 0.5, 0.1614], ["Ga", 0.0, 0.8333, 0.1614], ["Ga", 1.0, 0.3333, 0.1614], ["N", 0.0, 0.5, 0.1746], ["N", 0.1667, 0.8333, 0.1746], ["N", 0.0, 0.0, 0.1746], ["N", 0.1667, 0.3333, 0.1746], ["N", 0.3333, 0.6667, 0.1746], ["N", 0.3333, 0.1667, 0.1746], ["N", 0.5, 0.5, 0.1746], ["N", 0.6667, 0.8333, 0.1746], ["N", 0.5, 0.0, 0.1746], ["N", 0.6667, 0.3333, 0.1746], ["N", 0.8333, 0.6667, 0.1746], ["N", 0.8333, 0.1667, 0.1746], ["Ga", 0.0, 0.5, 0.2152], ["Ga", 0.1667, 0.8333, 0.2152], ["Ga", 0.0, 0.0, 0.2152], ["Ga", 0.1667, 0.3333, 0.2152], ["Ga", 0.3333, 0.6667, 0.2152], ["Ga", 0.3333, 0.1667, 0.2152], ["Ga", 0.5, 0.5, 0.2152], ["Ga", 0.6667, 0.8333, 0.2152], ["Ga", 0.5, 0.0, 0.2152], ["Ga", 0.6667, 0.3333, 0.2152], ["Ga", 0.8333, 0.6667, 0.2152], ["Ga", 0.8333, 0.1667, 0.2152], ["N", 0.1667, 0.6667, 0.2284], ["N", 0.3333, 1.0, 0.2284], ["N", 0.1667, 0.1667, 0.2284], ["N", 0.3333, 0.5, 0.2284], ["N", 0.5, 0.8333, 0.2284], ["N", 0.5, 0.3333, 0.2284], ["N", 0.6667, 0.6667, 0.2284], ["N", 0.8333, 1.0, 0.2284], ["N", 0.6667, 0.1667, 0.2284], ["N", 0.8333, 0.5, 0.2284], ["N", 0.0, 0.8333, 0.2284], ["N", 1.0, 0.3333, 0.2284], ["H", 0.3333, 1.0, 0.2496], ["H", 0.1667, 0.1667, 0.2496], ["H", 0.3333, 0.5, 0.2496], ["H", 0.5, 0.8333, 0.2496], ["H", 0.6667, 0.6667, 0.2496], ["H", 0.6667, 0.1667, 0.2496], ["H", 0.8333, 0.5, 0.2496], ["H", 0.0, 0.8333, 0.2496], ["H", 1.0, 0.3333, 0.2496], ["P", 0.4225, 0.4664, 0.6496], ["Sc", 0.1415, 0.5679, 0.8547], ["O", 0.7073, 0.3299, 0.8512], ["O", 0.517, 0.9067, 0.7249], ["O", 0.6459, 0.8028, 0.6191], ["O", 0.062, 0.8533, 0.8854], ["O", 0.3328, 0.6202, 0.9608], ["O", 0.4929, 0.9897, 0.6183], ["O", 0.1925, 0.3561, 0.9623], ["O", 0.3513, 0.0051, 0.8088], ["O", 0.4558, 0.0012, 0.9616], ["P", 0.844, 0.0026, 0.9494], ["O", 0.125, 0.9233, 0.7146], ["Sc", 0.6964, 0.4689, 0.8795], ["O", 0.5074, 0.6324, 0.6573], ["O", 0.709, 0.8709, 0.962], ["Sc", 0.2231, 0.0464, 0.8898], ["O", 0.8611, 0.1722, 0.6202], ["O", 0.5077, 0.1882, 0.7313], ["O", 0.3803, 0.4478, 0.871], ["O", 0.9831, 0.0108, 0.74], ["O", 0.9074, 0.5905, 0.879], ["P", 0.6599, 0.265, 0.725], ["O", 0.2757, 0.4175, 0.6595], ["O", 0.3292, 0.4738, 0.9196], ["Sc", 0.2112, 0.2165, 0.674], ["O", 0.5252, 0.6452, 0.8408], ["P", 0.6688, 0.3693, 0.9312], ["O", 0.5368, 0.8699, 0.657], ["O", 0.6275, 0.3167, 0.9609], ["O", 0.2178, 0.2332, 0.8964], ["O", 0.9008, 0.96, 0.7957], ["P", 0.3468, 0.7941, 0.7371], ["O", 0.0326, 0.9992, 0.617], ["O", 0.4481, 0.4661, 0.6186], ["P", 0.7663, 0.8676, 0.808], ["O", 0.6864, 0.5442, 0.8385], ["O", 0.1563, 0.6831, 0.8887], ["P", 0.8298, 0.907, 0.731], ["O", 0.8418, 0.4461, 0.933], ["O", 0.1707, 0.8751, 0.6183], ["O", 0.9735, 0.0002, 0.9633], ["O", 0.017, 0.162, 0.6592], ["O", 0.2631, 0.7854, 0.8385], ["O", 0.2653, 0.7618, 0.7099], ["O", 0.3512, 0.681, 0.7517], ["P", 0.6929, 0.3993, 0.7787], ["O", 0.189, 0.1758, 0.7126], ["O", 0.8637, 0.6816, 0.6192], ["O", 0.1222, 0.3058, 0.6165], ["O", 0.7455, 0.1769, 0.8195], ["O", 0.1358, 0.6302, 0.6637], ["O", 0.5912, 0.0515, 0.7695], ["P", 0.9321, 0.5886, 0.9478], ["O", 0.9673, 0.7482, 0.6669], ["Sc", 0.1705, 0.823, 0.6838], ["Sc", 0.6381, 0.3408, 0.6583], ["O", 0.998, 0.3681, 0.6539], ["O", 0.8536, 0.0049, 0.9193], ["O", 0.7991, 0.7691, 0.7478], ["Sc", 0.399, 0.0809, 0.7704], ["O", 0.6314, 0.2716, 0.9071], ["O", 0.7178, 0.1561, 0.7251], ["O", 0.223, 0.0826, 0.7572], ["P", 0.4934, 0.99, 0.65], ["O", 0.0093, 0.7018, 0.9255], ["O", 0.8824, 0.5033, 0.6497], ["O", 0.0344, 0.5678, 0.9651], ["O", 0.777, 0.8065, 0.8369], ["O", 0.7397, 0.5603, 0.7766], ["O", 0.708, 0.5611, 0.6603], ["O", 0.7462, 0.9679, 0.7481], ["O", 0.645, 0.3324, 0.6192], ["O", 0.1943, 0.871, 0.964], ["O", 0.394, 0.3946, 0.8202], ["O", 0.799, 0.4048, 0.8006], ["P", 0.6694, 0.6605, 0.8505], ["O", 0.4561, 0.3623, 0.6644], ["P", 0.3517, 0.9418, 0.8364], ["O", 0.2971, 0.1409, 0.6172], ["O", 0.3108, 0.0071, 0.9211], ["P", 0.0317, 0.5191, 0.6459], ["P", 0.8541, 0.6386, 0.6496], ["O", 0.5983, 0.1288, 0.6618], ["P", 0.9986, 0.2442, 0.6366], ["O", 0.7464, 0.3698, 0.7504], ["P", 0.6343, 0.0158, 0.7431], ["P", 0.1391, 0.0457, 0.7311], ["P", 0.805, 0.3337, 0.8298], ["P", 0.1668, 0.0061, 0.6281], ["O", 0.5442, 0.5632, 0.7489], ["O", 0.3514, 0.9327, 0.6623], ["O", 0.3817, 0.6904, 0.6203], ["P", 0.3229, 0.0038, 0.9524], ["O", 0.6643, 0.9268, 0.8131], ["O", 0.7505, 0.0372, 0.8614], ["O", 0.9582, 0.4125, 0.8361], ["O", 0.6461, 0.487, 0.9214], ["O", 0.0645, 0.5368, 0.6151], ["O", 0.274, 0.5338, 0.8344], ["O", 0.8456, 0.6367, 0.9636], ["P", 0.3277, 0.4837, 0.9521], ["P", 0.6717, 0.0325, 0.8372], ["O", 0.7965, 0.8862, 0.7018], ["O", 0.1743, 0.0236, 0.6595], ["P", 0.0357, 0.709, 0.8928], ["O", 0.8425, 0.1348, 0.9624], ["O", 0.6627, 0.7294, 0.7905], ["P", 0.2545, 0.3831, 0.8923], ["O", 0.3264, 0.0223, 0.8595], ["O", 0.3191, 0.8955, 0.7535], ["O", 0.7113, 0.3501, 0.6994], ["O", 0.5155, 0.9851, 0.8413], ["O", 0.4575, 0.4821, 0.9627], ["P", 0.3846, 0.4939, 0.8384], ["O", 0.1474, 0.4195, 0.8831], ["P", 0.6709, 0.6479, 0.7642], ["O", 0.684, 0.6601, 0.881], ["O", 0.3241, 0.1356, 0.9637], ["O", 0.5458, 0.2976, 0.7843], ["P", 0.5164, 0.7495, 0.6372]]}, "definitions": "The barrier for holes is the channel's valence edge less the insulator's, and that for electrons is the insulator's conduction edge less the channel's. By our own rule, the glass's valence edge passes over one filled level for every 20 anions, which in oxides usually puts it 0.2 to 0.7 eV under the highest, and with nitrogen can put it further. Its conduction edge passes over up to as many empty levels that are spread over fewer than ten atoms.", "run_times": ["r²SCAN and HSE06 on the channel's crystal (4 atoms): 11 s on 16 vCPUs (Intel Xeon).", "melt, quench and vibrations of the glass with PET-MAD, 6 runs (112 atoms): 2,142 to 3,061 s each on 4 vCPUs (AMD EPYC).", "r²SCAN relaxation of the glass in the DFT code, 5 runs (112 atoms): 196 to 743 s each on 16 vCPUs (AMD EPYC, Intel Xeon).", "levels of the glass in the DFT code, once with HSE06 and twice with dielectric-dependent PBE0, 5 runs (112 atoms): 290 to 446 s each on 16 vCPUs (AMD EPYC, Intel Xeon).", "r²SCAN relaxation of the glass in the DFT code, with no result: 1,686 s on 16 vCPUs (Intel Xeon).", "melt and quench of the insulator on the channel with PET-MAD, 10 runs (289 atoms): 898 to 2,564 s each on 16 vCPUs (AMD EPYC, Intel Xeon).", "r²SCAN relaxation of the stack in the DFT code, 10 runs (379 atoms): 426 to 1,773 s each on 16 vCPUs (AMD EPYC, Intel Xeon)."]}